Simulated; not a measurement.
{"formula": "NiAu4Zn3", "space_group": "P4/mmm", "property": "orbital make-up of the electronic states", "method": {"name": "r²SCAN, with Löwdin's projections of the states", "program": "our DFT code", "known_error": "In our tests on 61 crystals, our DFT code and VASP agreed within 0.05 eV on a centre and 1 point on a share nine times in ten, but another choice of orbitals often changes a share by 10 to 60% of itself, and typically moves a centre by 0.1 eV, or by 0.3 for an early metal's d and 0.7 for a metal's p."}, "notes": ["Our DFT code projects the states on free atoms' orbitals, made orthogonal by Löwdin's method, and our own script averages over energy, so counts and shares are approximate.", "A shell's centre is the mean energy of the middle 80% of its filled states, over all its element's atoms, and its marks are the means around their 10% and 90% points. Its count includes its share of the bonds, so a formally empty shell has one too.", "In our tests against measurement (in arXiv:1505.05245 and arXiv:2007.11150), r²SCAN put the d states of Zn and Cd 1.6 to 3.2 eV too high.", "Energies are from the Fermi level, and states are counted down to −12 eV, or −17 for Zn 3d. A shell may have gaps between its marks, so its centre is a mean and needn't be a level. Weight in a distant band can pull a mark far out, and the centre too.", "Densities of states are of both spins, and are converged to about 5%, except beside narrow peaks and in dips. Those at the Fermi level are averaged over about 0.1 eV, so beside a steep edge they take in its tail.", "These states are calculated without spin–orbit coupling, which would split Au 5d."], "caution": "Some of these results are doubtful; see the notes after them.", "values": {"filled_shells": {"Ni 3d": {"electrons_per_atom": 9.0, "centre_eV": -1.05, "lower_mark_eV": -3.2, "upper_mark_eV": -0.4}, "Au 5d": {"electrons_per_atom": 9.8, "centre_eV": -5.05, "lower_mark_eV": -7.0, "upper_mark_eV": -3.4}, "Zn 3d": {"electrons_per_atom": 10.0, "centre_eV": -7.91, "lower_mark_eV": -8.3, "upper_mark_eV": -6.7}}, "states_at_the_fermi_level_per_eV_per_atom": 0.36, "mean_states_per_eV_per_atom_in_ranges_from_the_fermi_level": {"−1.5 to 0 eV": 0.87, "−0.3 to 0 eV": 0.44, "0 to 0.3 eV": 0.33, "0 to 1.5 eV": 0.27}, "shares_at_the_fermi_level_percent": {"Ni 3d": 38, "Au 5d": 10, "Zn 3d": 1, "the rest": 52}, "states_at_the_fermi_level_per_eV_per_atom_of_its_element": {"Ni 3d": 1.08, "Au 5d": 0.071, "Zn 3d": 0.006}}, "structure": {"cell": {"a": 3.103, "c": 12.588}, "sites": [["Ni", "1a", 0, 0, 0], ["Au", "2h", 0.5, 0.5, 0.1182], ["Au", "2h", 0.5, 0.5, 0.3716], ["Zn", "1b", 0, 0, 0.5], ["Zn", "2g", 0, 0, 0.2401]], "relaxed_in": "r²SCAN", "starting_structure": "a calculated one from the Alexandria database"}, "ground_state": {"method": "r²SCAN", "program": "our DFT code", "energy_above_hull_meV_per_atom": 53, "magnetic_order": "none"}, "notes_on_the_results": {"notes": ["Within 1.5 eV of the Fermi level the density of states, per eV and atom and averaged over about 0.1 eV, is highest (1.27) at −1.10 eV. It stays above half of that from −1.43 to −0.38 eV. Within 1.5 eV of the Fermi level it is lowest (0.22) at +1.35 eV.", "The rest of the states lies in shells that aren't named, such as most elements' outer s, or in no orbital, as between the atoms. At the Fermi level it is so large that the named shells are a poor description. Most metals' empty p shells aren't projected on, so their neighbours' counts and shares take in part of that weight."]}, "run_times": {"this_property": ["Our DFT code, r²SCAN single point with density of states (8 atoms, 363 k-points, 2,646-point k-mesh for the density of states): 32 s on 16 vCPUs (Intel Xeon)."]}}